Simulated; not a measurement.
{"material": "amorphous SiO₂/largely crystalline HfO₂ with an oxide layer of 50% Dy and 50% Sr", "family": "dipole layers between amorphous silica and largely crystalline hafnia", "design": {"dopant": "Dy", "codopant": "Sr", "share": 50}, "added_cations_1e14_per_cm2": {"Dy": 3.63, "Sr": 3.63}, "method": "Learned potentials made this structure. NEP89 quenched the two films, and PET-MAD relaxed them, and then, with every mass set to 25 u, melted the middle of the stack at 5000 K, held it at 3200 K for 4.5 ps, cooled it to 1400 K in 9 ps and then to 100 K, and relaxed it. r²SCAN in our DFT code at 500 eV (PAW, Γ point, dipole correction) then relaxed it for up to 12 steps, towards 0.12 eV/Å. Atoms tagged 0 stayed where the potentials put them, and those tagged 2 moved as one body. The undoped stacks' and crystalline oxides' values were calculated beforehand in our DFT code, with the same PAW files. A threshold shift is the vacuum step of a blank, which is the same stack with a layer of HfO₂, less this stack's. The learned potential is poor for open 4f shells, so it melted Y in place of Dy, and only the DFT relaxation tells the two apart. There Dy is trivalent, with its 4f electrons held in the core, so their levels are left out of the gap.", "check_against_measurements": "This method missed its check: for six elements, differences between mean shifts were 0.32 V off, where 0.25 was allowed and predicting no change gives 0.44. That supports a large change's direction, and not its size. The other quantities are unchecked. Measured with Dy alone, in other stacks: about −0.25 V from a 1 nm cap, of which an unknown share reached the interface (Van Elshocht et al., Journal of Vacuum Science and Technology B 27, 209, 2009). Measured with Sr alone, in other stacks: the most negative of five caps of unknown dose (Kirsch et al., Applied Physics Letters, 2008), whose shifts were 0.25 to 0.6 V in size (Sivasubramani et al., VLSI Symposium 2007).", "limits": "There is no silicon channel, gate metal or fixed charge, and the layer was put at the interface by hand. The potentials have no explicit long-range electrostatics. PET-MAD's energies favour large dipoles more than r²SCAN's do, so it probably exaggerates differences between layers. The slab's free faces can set its gap. The melt's height is fixed by an assumed volume for each oxide, which the added thickness mostly repeats.", "note": "This is one small glass. Its step scatters from glass to glass by 0.6 to 1.2 V, depending on the layer, so only the mean of many is a prediction. A state's shares are as our DFT code divides it among the atoms, and another division would give other shares.", "caution": "Some of these results are doubtful; see the notes after them.", "zero_of_the_shifts": "The blank only adds HfO₂ to HfO₂, which should shift nothing, yet its vacuum step lies 0.26 ± 0.05 V from that of the stack with no layer, for an unknown cause. So the zero of these shifts is unsure by about that much, and those from the blank were mostly more negative than the measured ones.", "threshold_shift_of_all_cells_V": {"mean": -0.905, "standard_error": 0.085, "cells": 127, "mean_from_the_stack_with_no_layer": -0.65}, "r2SCAN": {"vacuum_step_hafnia_less_silica_eV": -2.232, "slab_gap_eV": 2.81, "highest_filled_state_shares": {"O": 0.95, "Si": 0.04, "Hf": 0.0, "Sr": 0.01, "Dy": 0.0}, "lowest_empty_state_shares": {"O": 0.4, "Si": 0.0, "Hf": 0.59, "Sr": 0.0, "Dy": 0.0}, "threshold_shift_V": 0.942, "largest_force_left_eV_per_angstrom": 0.115, "dopants": {"Dy": {"effective_coordination_number": 5.49, "oxygen_bond_angstrom": 2.277, "share_of_its_oxygens_on_Si": 0.43, "share_of_its_oxygens_on_Hf": 0.67}, "Sr": {"effective_coordination_number": 4.69, "oxygen_bond_angstrom": 2.529, "share_of_its_oxygens_on_Si": 0.82, "share_of_its_oxygens_on_Hf": 0.29}}, "Si_O_Si_bridges": 38, "oxygens_on_one_Si": 20, "O_O_bonds": 0}, "structure_from_the_learned_potentials": {"cell_angstrom": [10.5, 10.5, 29.0], "elements": "O Si O Si O O O Si Si Si Si O O O O O O O Si O O O O O O O O Si Si O O O Si Si Si Si O O O O O Si O Si Si O O Si O O O Si Si Si O O Si O O O O O O O O O O Si Si O O Si O O O Hf Hf O O O O Hf Hf O O Hf O O O Hf Hf O Hf O O O O O O Hf Hf Hf O Hf Hf O O O O O O O O O Hf Hf Hf O O O O Hf Hf O O O Hf O O Hf O Hf Hf O Hf O O O O Hf O O O O Sr O O Sr O O Dy Sr O O Dy Sr O O O O Dy Dy", "tags": "000111001000100001110011001000101100001100001110000111111100111110111110122111221122221221111121112222111211111111122221222222111121212122122222111111111111111111", "positions_angstrom": [[5.39, 8.342, 5.785], [2.246, 3.444, 5.869], [2.34, 6.485, 7.853], [8.249, 9.906, 15.311], [9.152, 5.218, 10.759], [2.319, 4.105, 17.053], [1.194, 2.421, 5.152], [0.856, 8.887, 6.368], [7.746, 4.568, 10.075], [4.861, 2.137, 6.484], [2.404, 6.354, 6.224], [0.125, 1.775, 7.477], [9.812, 10.045, 10.235], [1.341, 10.381, 5.93], [5.27, 7.155, 8.101], [6.27, 3.005, 6.496], [5.158, 4.375, 8.344], [3.285, 3.642, 10.092], [0.557, 0.524, 10.658], [7.997, 6.043, 16.822], [3.773, 2.955, 5.577], [7.704, 4.504, 8.38], [7.079, 0.52, 15.561], [2.177, 1.605, 16.647], [3.962, 6.274, 5.856], [1.108, 8.76, 7.965], [2.424, 7.796, 10.202], [6.443, 4.4, 7.348], [5.823, 9.786, 6.399], [7.312, 9.922, 5.81], [0.865, 8.158, 12.501], [1.628, 7.661, 5.629], [7.043, 5.681, 15.488], [6.867, 1.819, 10.946], [0.986, 2.712, 8.457], [5.941, 8.342, 8.956], [6.418, 5.698, 6.356], [5.719, 9.681, 8.028], [1.844, 10.14, 11.039], [7.376, 0.462, 10.227], [4.353, 1.982, 8.035], [0.433, 1.247, 5.973], [5.031, 0.62, 5.926], [8.786, 10.09, 6.363], [1.263, 1.622, 13.154], [5.27, 8.452, 10.37], [7.795, 9.344, 13.852], [1.553, 7.498, 8.867], [9.752, 8.802, 6.1], [9.444, 0.815, 5.511], [1.853, 4.984, 5.534], [2.656, 3.88, 11.608], [0.159, 5.12, 10.151], [2.069, 5.666, 17.341], [0.091, 1.311, 12.031], [3.55, 4.728, 12.614], [2.125, 8.637, 11.598], [5.51, 2.375, 10.272], [0.121, 3.906, 9.104], [8.699, 10.322, 7.978], [7.624, 8.447, 9.325], [6.562, 5.318, 10.768], [6.698, 1.6, 12.536], [0.345, 6.574, 9.46], [1.207, 1.65, 9.672], [2.088, 3.343, 7.468], [1.226, 4.691, 11.313], [8.347, 9.911, 9.472], [4.554, 3.11, 9.204], [7.965, 3.021, 10.693], [3.336, 8.524, 12.666], [5.295, 6.881, 6.499], [2.674, 9.227, 17.086], [7.674, 0.61, 23.844], [7.346, 9.36, 22.031], [4.188, 6.338, 19.809], [3.911, 0.464, 16.694], [0.868, 7.754, 20.243], [10.115, 0.615, 23.793], [4.818, 9.367, 21.835], [0.071, 2.289, 18.1], [9.626, 7.534, 16.859], [0.984, 4.11, 22.32], [2.424, 4.109, 23.846], [4.865, 7.615, 23.793], [8.82, 5.861, 23.42], [9.024, 4.625, 19.521], [7.674, 4.11, 23.848], [2.097, 2.36, 22.032], [2.15, 2.581, 18.532], [4.57, 7.798, 16.567], [9.108, 7.172, 19.142], [9.42, 2.725, 19.661], [5.058, 1.931, 17.718], [2.424, 0.61, 23.846], [5.856, 0.692, 20.276], [3.013, 0.71, 18.907], [0.172, 8.982, 18.026], [7.346, 2.362, 22.033], [3.569, 5.86, 23.421], [3.57, 9.359, 23.42], [6.234, 4.112, 22.321], [0.063, 7.697, 15.185], [0.206, 5.863, 19.636], [5.846, 9.364, 19.542], [2.096, 9.36, 22.031], [3.607, 3.5, 19.519], [5.139, 6.359, 18.107], [7.968, 5.632, 14.161], [0.863, 3.907, 20.096], [2.443, 2.436, 12.372], [6.101, 4.341, 20.166], [4.291, 9.289, 15.194], [2.388, 5.958, 18.942], [5.346, 2.542, 19.618], [0.983, 0.611, 22.32], [8.82, 2.361, 23.421], [10.115, 4.116, 23.79], [10.069, 2.368, 21.836], [6.149, 7.446, 20.226], [7.675, 7.61, 23.845], [0.984, 7.611, 22.318], [8.82, 9.36, 23.42], [2.424, 7.609, 23.844], [10.068, 9.37, 21.834], [10.068, 5.869, 21.834], [2.066, 9.423, 18.989], [7.629, 2.408, 18.847], [0.584, 0.2, 20.048], [9.632, 9.146, 19.758], [2.096, 5.859, 22.031], [0.112, 1.779, 15.974], [6.234, 7.611, 22.32], [5.278, 9.433, 17.662], [6.233, 0.61, 22.319], [6.272, 4.242, 15.728], [7.347, 5.86, 22.034], [10.115, 7.616, 23.791], [3.671, 8.262, 19.634], [3.569, 2.36, 23.422], [4.819, 2.366, 21.837], [4.864, 4.115, 23.793], [4.865, 0.612, 23.792], [4.818, 5.869, 21.836], [4.786, 6.608, 11.608], [4.631, 1.46, 15.088], [0.448, 5.947, 17.527], [3.832, 3.746, 14.917], [5.844, 6.825, 15.406], [0.572, 2.682, 14.196], [7.014, 2.383, 16.66], [8.663, 3.371, 13.352], [8.152, 8.76, 16.438], [2.886, 6.588, 16.279], [5.73, 0.037, 13.836], [9.126, 7.476, 12.996], [1.72, 0.362, 14.029], [7.813, 9.647, 19.314], [9.724, 0.109, 15.468], [8.966, 2.806, 15.815], [7.3, 5.881, 18.974], [1.929, 8.764, 14.504]]}, "structure_after_r2SCAN": {"cell_angstrom": [10.5, 10.5, 29.0], "elements": "O Si O Si O O O Si Si Si Si O O O O O O O Si O O O O O O O O Si Si O O O Si Si Si Si O O O O O Si O Si Si O O Si O O O Si Si Si O O Si O O O O O O O O O O Si Si O O Si O O O Hf Hf O O O O Hf Hf O O Hf O O O Hf Hf O Hf O O O O O O Hf Hf Hf O Hf Hf O O O O O O O O O Hf Hf Hf O O O O Hf Hf O O O Hf O O Hf O Hf Hf O Hf O O O O Hf O O O O Sr O O Sr O O Dy Sr O O Dy Sr O O O O Dy Dy", "tags": "000111001000100001110011001000101100001100001110000111111100111110111110122111221122221221111121112222111211111111122221222222111121212122122222111111111111111111", "positions_angstrom": [[5.39, 8.342, 5.785], [2.246, 3.444, 5.869], [2.34, 6.485, 7.853], [7.884, 9.817, 14.825], [9.134, 5.231, 10.73], [2.045, 4.098, 16.602], [1.194, 2.421, 5.152], [0.856, 8.887, 6.368], [7.728, 4.571, 10.045], [4.861, 2.137, 6.484], [2.404, 6.354, 6.224], [0.125, 1.775, 7.477], [9.815, 9.986, 10.209], [1.341, 10.381, 5.93], [5.27, 7.155, 8.101], [6.27, 3.005, 6.496], [5.158, 4.375, 8.344], [3.227, 3.625, 10.021], [0.558, 0.505, 10.556], [7.683, 6.014, 16.366], [3.773, 2.955, 5.577], [7.704, 4.504, 8.38], [6.704, 0.386, 15.141], [1.931, 1.586, 16.313], [3.962, 6.274, 5.856], [1.108, 8.76, 7.965], [2.503, 7.823, 10.114], [6.443, 4.4, 7.348], [5.823, 9.786, 6.399], [7.312, 9.922, 5.81], [0.935, 8.147, 12.304], [1.628, 7.661, 5.629], [6.747, 5.713, 15.025], [6.845, 1.825, 10.886], [0.986, 2.712, 8.457], [5.941, 8.342, 8.956], [6.418, 5.698, 6.356], [5.719, 9.681, 8.028], [1.872, 10.178, 10.95], [7.373, 0.466, 10.186], [4.353, 1.982, 8.035], [0.433, 1.247, 5.973], [5.031, 0.62, 5.926], [8.786, 10.09, 6.363], [1.138, 1.73, 13.006], [5.326, 8.42, 10.407], [7.422, 9.233, 13.374], [1.553, 7.498, 8.867], [9.752, 8.802, 6.1], [9.444, 0.815, 5.511], [1.853, 4.984, 5.534], [2.651, 3.982, 11.514], [0.144, 5.141, 10.119], [1.729, 5.649, 16.851], [0.042, 1.358, 11.854], [3.593, 4.844, 12.453], [2.22, 8.682, 11.468], [5.479, 2.386, 10.246], [0.121, 3.906, 9.104], [8.699, 10.322, 7.978], [7.632, 8.433, 9.32], [6.553, 5.312, 10.752], [6.626, 1.618, 12.46], [0.322, 6.611, 9.463], [1.252, 1.627, 9.614], [2.088, 3.343, 7.468], [1.214, 4.766, 11.28], [8.34, 9.9, 9.455], [4.53, 3.122, 9.179], [7.951, 3.018, 10.629], [3.409, 8.719, 12.549], [5.295, 6.881, 6.499], [2.351, 9.245, 16.672], [7.335, 0.543, 23.342], [7.007, 9.293, 21.528], [3.917, 5.994, 19.266], [3.656, 0.436, 16.247], [0.561, 7.711, 19.75], [9.776, 0.548, 23.291], [4.478, 9.3, 21.332], [-0.177, 2.211, 17.678], [9.313, 7.511, 16.394], [0.645, 4.043, 21.817], [2.084, 4.042, 23.344], [4.526, 7.548, 23.29], [8.481, 5.793, 22.917], [8.748, 4.555, 19.025], [7.335, 4.043, 23.346], [1.758, 2.293, 21.529], [1.9, 2.588, 18.124], [4.271, 7.755, 16.225], [8.829, 7.114, 18.659], [9.11, 2.659, 19.163], [4.72, 1.979, 17.245], [2.085, 0.542, 23.343], [5.571, 0.631, 19.78], [2.744, 0.702, 18.59], [-0.139, 8.972, 17.543], [7.007, 2.294, 21.53], [3.23, 5.792, 22.918], [3.23, 9.292, 22.917], [5.895, 4.045, 21.818], [-0.202, 7.678, 14.762], [-0.083, 5.814, 19.135], [5.489, 9.26, 19.128], [1.757, 9.293, 21.529], [3.398, 3.672, 19.022], [4.889, 6.182, 17.584], [7.662, 5.816, 13.7], [0.587, 3.844, 19.611], [2.388, 2.567, 12.36], [5.785, 4.332, 19.676], [4.052, 9.265, 14.9], [2.041, 5.929, 18.45], [5.11, 2.485, 19.121], [0.644, 0.543, 21.818], [8.481, 2.294, 22.919], [9.776, 4.048, 23.288], [9.73, 2.3, 21.333], [5.84, 7.325, 19.732], [7.336, 7.543, 23.343], [0.645, 7.543, 21.815], [8.48, 9.293, 22.918], [2.085, 7.542, 23.341], [9.729, 9.302, 21.332], [9.729, 5.802, 21.332], [1.804, 9.375, 18.582], [7.273, 2.386, 18.375], [0.267, 0.156, 19.603], [9.318, 9.094, 19.26], [1.757, 5.792, 21.529], [-0.148, 1.619, 15.601], [5.895, 7.543, 21.817], [4.98, 9.421, 17.263], [5.894, 0.543, 21.817], [6.111, 4.194, 15.159], [7.008, 5.792, 21.531], [9.776, 7.548, 23.288], [3.399, 8.089, 19.053], [3.23, 2.292, 22.919], [4.48, 2.299, 21.335], [4.525, 4.047, 23.29], [4.526, 0.545, 23.289], [4.479, 5.802, 21.334], [5.127, 6.705, 11.978], [4.364, 1.41, 14.65], [0.107, 5.882, 17.022], [3.639, 3.716, 14.62], [5.464, 6.765, 14.943], [0.352, 2.767, 13.99], [6.695, 2.292, 16.122], [8.454, 3.497, 13.163], [7.806, 8.663, 15.95], [2.537, 6.636, 15.839], [5.364, -0.082, 13.344], [9.053, 7.542, 12.498], [1.463, 0.446, 13.932], [7.478, 9.518, 18.843], [9.363, 0.022, 14.964], [8.711, 2.673, 15.508], [7.032, 5.826, 18.497], [1.702, 8.766, 14.311]]}, "notes_on_the_results": {"known_limit": "Where our DFT code holds a lanthanide's 4f shell in the core, it uses pslibrary's PAW files with an added f projector. That projector was set by agreement with VASP, so a repeat in VASP isn't wholly independent. "}, "run_times": ["melt and quench of 2 cells with the learned potential PET-MAD, 64 runs (162 atoms): 2,756 to 5,917 s each on 4 vCPUs (AMD EPYC, Intel Xeon).", "r²SCAN relaxation in our DFT code, 128 runs (162 atoms): 117 to 657 s each on 16 vCPUs (AMD EPYC, Intel Xeon).", "HSE06 single point in our DFT code, 3 runs (162 atoms): 577 to 1,061 s each on 16 vCPUs (AMD EPYC, Intel Xeon)."]}